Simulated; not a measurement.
{"series": "A free film of a compound in the phase antipolar orthorhombic (Pbca) with (010) faces, 6 layers of cations thick, with its lattice free, bare", "what_changes": "the compound", "about": "These values are gathered from the members' own records, and the series may have further members that aren't given here. A pair of members is compared in the methods that have both. The methods disagree on it if two put it in opposite orders, each by more than any stated margin, and it's otherwise too close to tell if one is within that margin. Signs are counted likewise. A percentage is null where the mean size is within the margin. Agreement between methods doesn't show that they're right.", "quantities": [{"quantity": "the mean surface energy of its two faces, in J/m²", "methods_and_checks": ["Single points, in VASP unless another code is named, on r²SCAN+rVV10 structures that the learned potential PET-MAD searched, at 0 K with static nuclei. One-shot HSE06 is HSE06's energy and levels on r²SCAN+rVV10's orbitals, without self-consistency. r²SCAN+rVV10's bare surface energies, as means over Wulff shapes, against 17 measured on oxides, nearly all by calorimetry on powders: 28% off on average (our mark is 25%), and 7 are too large in size; the changes between them are 79% off (mark 50%), and 37 of 49 go the right way. This missed our marks. The measurements disagree too: monoclinic ZrO2 has 3.45 J/m² by its heat of solution (Radha et al., 2009), and 1.93 by that of adsorbing water (Drazin and Castro, 2015). r²SCAN+rVV10's shifts of the outer atoms, against 18 from diffraction on TiO2, Al2O3, MgO and ZnO: 64% off on average (our mark is 40%), and 12 are too large in size; 16 of 18 have the right sign. This missed our marks. A search with twice the effort, from another seed, found a lower form, by over 0.02 J/m², in 0 of 40 bare films that keep their phase. The largest gain was 0.00 J/m², or 0% of their mean surface energy. The records give the forms so found, but a film with no such start may have missed as much."], "members": [{"member": "HfO2", "note": "It isn't the lowest form, as even at the crystal's own lattice a film that we count as having left this phase lies 0.03 J/m² lower in r²SCAN+rVV10.", "r²SCAN+rVV10": 2.189, "r²SCAN": 1.896, "PBEsol": 1.774, "LDA": 2.046, "one-shot HSE06": 1.71}, {"member": "ZrO2", "note": "It isn't the lowest form, as even at the crystal's own lattice a film that we count as having left this phase lies 0.01 J/m² lower in r²SCAN+rVV10.", "r²SCAN+rVV10": 1.938, "r²SCAN": 1.667, "PBEsol": 1.554, "LDA": 1.824, "one-shot HSE06": 1.51}, {"member": "Hf0.5Zr0.5O2", "note": "It isn't the lowest form, as even at the crystal's own lattice a film that we count as having left this phase lies 0.04 J/m² lower in r²SCAN+rVV10.", "r²SCAN+rVV10": 2.073, "r²SCAN": 1.797, "PBEsol": 1.684, "LDA": 1.947, "one-shot HSE06": 1.638, "PBEsol in Quantum ESPRESSO": 1.673}], "agreement": {"margin": 0.02, "all methods": {"on_each_member's_sign": {"agree": 3, "disagree": 0}, "on_each_pair's_order": {"agree": 3, "disagree": 0}}, "r²SCAN against r²SCAN+rVV10": {"on_each_member's_sign": {"agree": 3, "disagree": 0}, "on_each_pair's_order": {"agree": 3, "disagree": 0}, "mean_difference": -0.28, "mean_absolute_difference_as_percent_of_the_mean_size": 13.5, "mean_absolute_difference_in_changes_between_members_as_percent_of_their_mean_size": 8.8}, "PBEsol against r²SCAN+rVV10": {"on_each_member's_sign": {"agree": 3, "disagree": 0}, "on_each_pair's_order": {"agree": 3, "disagree": 0}, "mean_difference": -0.396, "mean_absolute_difference_as_percent_of_the_mean_size": 19.2, "mean_absolute_difference_in_changes_between_members_as_percent_of_their_mean_size": 12.4}, "LDA against r²SCAN+rVV10": {"on_each_member's_sign": {"agree": 3, "disagree": 0}, "on_each_pair's_order": {"agree": 3, "disagree": 0}, "mean_difference": -0.128, "mean_absolute_difference_as_percent_of_the_mean_size": 6.2, "mean_absolute_difference_in_changes_between_members_as_percent_of_their_mean_size": 11.6}, "one-shot HSE06 against r²SCAN+rVV10": {"on_each_member's_sign": {"agree": 3, "disagree": 0}, "on_each_pair's_order": {"agree": 3, "disagree": 0}, "mean_difference": -0.447, "mean_absolute_difference_as_percent_of_the_mean_size": 21.6, "mean_absolute_difference_in_changes_between_members_as_percent_of_their_mean_size": 20.3}}}, {"quantity": "the film's energy over the compound's usual crystal, in meV per cation", "methods_and_checks": ["Single points, in VASP unless another code is named, on r²SCAN+rVV10 structures that the learned potential PET-MAD searched, at 0 K with static nuclei. One-shot HSE06 is HSE06's energy and levels on r²SCAN+rVV10's orbitals, without self-consistency. r²SCAN+rVV10's bare surface energies, as means over Wulff shapes, against 17 measured on oxides, nearly all by calorimetry on powders: 28% off on average (our mark is 25%), and 7 are too large in size; the changes between them are 79% off (mark 50%), and 37 of 49 go the right way. This missed our marks. The measurements disagree too: monoclinic ZrO2 has 3.45 J/m² by its heat of solution (Radha et al., 2009), and 1.93 by that of adsorbing water (Drazin and Castro, 2015). r²SCAN+rVV10's shifts of the outer atoms, against 18 from diffraction on TiO2, Al2O3, MgO and ZnO: 64% off on average (our mark is 40%), and 12 are too large in size; 16 of 18 have the right sign. This missed our marks. A search with twice the effort, from another seed, found a lower form, by over 0.02 J/m², in 0 of 40 bare films that keep their phase. The largest gain was 0.00 J/m², or 0% of their mean surface energy. The records give the forms so found, but a film with no such start may have missed as much."], "members": [{"member": "HfO2", "note": "It isn't the lowest form, as even at the crystal's own lattice a film that we count as having left this phase lies 0.03 J/m² lower in r²SCAN+rVV10.", "r²SCAN+rVV10": 596.8, "r²SCAN": 540.0, "PBEsol": 506.3, "LDA": 564.2, "one-shot HSE06": 504.3}, {"member": "ZrO2", "note": "It isn't the lowest form, as even at the crystal's own lattice a film that we count as having left this phase lies 0.01 J/m² lower in r²SCAN+rVV10.", "r²SCAN+rVV10": 537.0, "r²SCAN": 483.7, "PBEsol": 454.9, "LDA": 512.1, "one-shot HSE06": 456.6}, {"member": "Hf0.5Zr0.5O2", "note": "It isn't the lowest form, as even at the crystal's own lattice a film that we count as having left this phase lies 0.04 J/m² lower in r²SCAN+rVV10.", "r²SCAN+rVV10": 568.7, "r²SCAN": 515.3, "PBEsol": 485.4, "LDA": 540.9, "one-shot HSE06": 487.1}], "agreement": {"margin": 3.0, "all methods": {"on_each_member's_sign": {"agree": 3, "disagree": 0}, "on_each_pair's_order": {"agree": 3, "disagree": 0}}, "r²SCAN against r²SCAN+rVV10": {"on_each_member's_sign": {"agree": 3, "disagree": 0}, "on_each_pair's_order": {"agree": 3, "disagree": 0}, "mean_difference": -54.5, "mean_absolute_difference_as_percent_of_the_mean_size": 9.6, "mean_absolute_difference_in_changes_between_members_as_percent_of_their_mean_size": 5.9}, "PBEsol against r²SCAN+rVV10": {"on_each_member's_sign": {"agree": 3, "disagree": 0}, "on_each_pair's_order": {"agree": 3, "disagree": 0}, "mean_difference": -85.3, "mean_absolute_difference_as_percent_of_the_mean_size": 15.0, "mean_absolute_difference_in_changes_between_members_as_percent_of_their_mean_size": 14.0}, "LDA against r²SCAN+rVV10": {"on_each_member's_sign": {"agree": 3, "disagree": 0}, "on_each_pair's_order": {"agree": 3, "disagree": 0}, "mean_difference": -28.4, "mean_absolute_difference_as_percent_of_the_mean_size": 5.0, "mean_absolute_difference_in_changes_between_members_as_percent_of_their_mean_size": 12.9}, "one-shot HSE06 against r²SCAN+rVV10": {"on_each_member's_sign": {"agree": 3, "disagree": 0}, "on_each_pair's_order": {"agree": 3, "disagree": 0}, "mean_difference": -84.8, "mean_absolute_difference_as_percent_of_the_mean_size": 14.9, "mean_absolute_difference_in_changes_between_members_as_percent_of_their_mean_size": 20.2}}}, {"quantity": "the film's gap, in eV", "methods_and_checks": ["Single points, in VASP unless another code is named, on r²SCAN+rVV10 structures that the learned potential PET-MAD searched, at 0 K with static nuclei. One-shot HSE06 is HSE06's energy and levels on r²SCAN+rVV10's orbitals, without self-consistency. The crystals' ionisation energies in HSE06, one-shot or self-consistent, against 9 from photoemission on oxides and GaN: 7% off on average (our mark is 10%), and 3 are too large in size; the changes between them are 71% off (mark 50%), and 24 of 27 go the right way. This missed our marks. A search with twice the effort, from another seed, found a lower form, by over 0.02 J/m², in 0 of 40 bare films that keep their phase. The largest gain was 0.00 J/m², or 0% of their mean surface energy. The records give the forms so found, but a film with no such start may have missed as much. One-shot gaps are wider than self-consistent ones by 10% in TiO2, 32% in CeO2, and within 5% of them in our other compounds that had both."], "members": [{"member": "HfO2", "note": "It isn't the lowest form, as even at the crystal's own lattice a film that we count as having left this phase lies 0.03 J/m² lower in r²SCAN+rVV10.", "r²SCAN+rVV10": 3.98, "one-shot HSE06": 5.25}, {"member": "ZrO2", "note": "It isn't the lowest form, as even at the crystal's own lattice a film that we count as having left this phase lies 0.01 J/m² lower in r²SCAN+rVV10.", "r²SCAN+rVV10": 3.63, "one-shot HSE06": 4.86}, {"member": "Hf0.5Zr0.5O2", "note": "It isn't the lowest form, as even at the crystal's own lattice a film that we count as having left this phase lies 0.04 J/m² lower in r²SCAN+rVV10.", "r²SCAN+rVV10": 3.55, "one-shot HSE06": 4.77}], "agreement": {"margin": 0.05, "one-shot HSE06 against r²SCAN+rVV10": {"on_each_member's_sign": {"agree": 3, "disagree": 0}, "on_each_pair's_order": {"agree": 3, "disagree": 0}, "mean_difference": 1.24, "mean_absolute_difference_as_percent_of_the_mean_size": 33.3, "mean_absolute_difference_in_changes_between_members_as_percent_of_their_mean_size": 11.6}}}, {"quantity": "the crystal's ionisation energy through the film's faces, as their mean, in eV", "methods_and_checks": ["Single points, in VASP unless another code is named, on r²SCAN+rVV10 structures that the learned potential PET-MAD searched, at 0 K with static nuclei. One-shot HSE06 is HSE06's energy and levels on r²SCAN+rVV10's orbitals, without self-consistency. The crystals' ionisation energies in HSE06, one-shot or self-consistent, against 9 from photoemission on oxides and GaN: 7% off on average (our mark is 10%), and 3 are too large in size; the changes between them are 71% off (mark 50%), and 24 of 27 go the right way. This missed our marks. A search with twice the effort, from another seed, found a lower form, by over 0.02 J/m², in 0 of 40 bare films that keep their phase. The largest gain was 0.00 J/m², or 0% of their mean surface energy. The records give the forms so found, but a film with no such start may have missed as much. One-shot gaps are wider than self-consistent ones by 10% in TiO2, 32% in CeO2, and within 5% of them in our other compounds that had both."], "members": [{"member": "HfO2", "note": "It isn't the lowest form, as even at the crystal's own lattice a film that we count as having left this phase lies 0.03 J/m² lower in r²SCAN+rVV10.", "r²SCAN+rVV10": 9.31, "one-shot HSE06": 10.07}, {"member": "ZrO2", "note": "It isn't the lowest form, as even at the crystal's own lattice a film that we count as having left this phase lies 0.01 J/m² lower in r²SCAN+rVV10.", "r²SCAN+rVV10": 8.95, "one-shot HSE06": 9.7}, {"member": "Hf0.5Zr0.5O2", "note": "It isn't the lowest form, as even at the crystal's own lattice a film that we count as having left this phase lies 0.04 J/m² lower in r²SCAN+rVV10.", "r²SCAN+rVV10": 8.69, "one-shot HSE06": 9.45}], "agreement": {"margin": 0.05, "one-shot HSE06 against r²SCAN+rVV10": {"on_each_member's_sign": {"agree": 3, "disagree": 0}, "on_each_pair's_order": {"agree": 3, "disagree": 0}, "mean_difference": 0.757, "mean_absolute_difference_as_percent_of_the_mean_size": 8.4, "mean_absolute_difference_in_changes_between_members_as_percent_of_their_mean_size": 1.6}}}, {"quantity": "the mean strain of the free lattice, in per cent", "methods_and_checks": ["Single points, in VASP unless another code is named, on r²SCAN+rVV10 structures that the learned potential PET-MAD searched, at 0 K with static nuclei. One-shot HSE06 is HSE06's energy and levels on r²SCAN+rVV10's orbitals, without self-consistency. It hasn't been checked against measurements. A search with twice the effort, from another seed, found a lower form, by over 0.02 J/m², in 0 of 40 bare films that keep their phase. The largest gain was 0.00 J/m², or 0% of their mean surface energy. The records give the forms so found, but a film with no such start may have missed as much."], "members": [{"member": "HfO2", "note": "It isn't the lowest form, as even at the crystal's own lattice a film that we count as having left this phase lies 0.03 J/m² lower in r²SCAN+rVV10.", "r²SCAN+rVV10": 0.94}, {"member": "ZrO2", "note": "It isn't the lowest form, as even at the crystal's own lattice a film that we count as having left this phase lies 0.01 J/m² lower in r²SCAN+rVV10.", "r²SCAN+rVV10": 0.98}, {"member": "Hf0.5Zr0.5O2", "note": "It isn't the lowest form, as even at the crystal's own lattice a film that we count as having left this phase lies 0.04 J/m² lower in r²SCAN+rVV10.", "r²SCAN+rVV10": 0.64}]}]}